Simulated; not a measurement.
{"formula": "Hg5In2Se8", "space_group": "I-4m2", "property": "Bader charges", "method": {"name": "r²SCAN+rVV10, with Bader's analysis of the density", "program": "our DFT code", "known_error": "In our tests on over 100 crystals, our DFT code's and VASP's mean charges of an element differed by 0.01 e in the median, and by about 0.3 e at most, in perchlorates, where our DFT code's match a calculation with all the electrons."}, "notes": ["Sites are numbered by element in the order of the structure's list, and are given only where an element's atoms differ by 0.05 e or more.", "A Bader charge is not an oxidation state: in a salt it's usually smaller, and in an alloy it also counts how the atoms share the space.", "Our own script averages the atoms' charges, and gives any maximum of the density on a bond between two like atoms of a non-metal or metalloid to those atoms.", "The values leave out spin–orbit coupling."], "caution": "The crystal's structure or ground state is in some doubt; see the notes after the results.", "structure": {"cell": {"a": 8.496, "c": 11.847}, "sites": [["Hg", "2a", 0, 0, 0], ["Hg", "8h", 0.2209, 0.7209, 0.25], ["In", "4f", 0, 0.5, -0.0029], ["Se", "8i", 0.2305, 0, 0.6021], ["Se", "8i", 0.2513, 0, 0.1334]], "relaxed_in": "r²SCAN+rVV10", "starting_structure": "a calculated one, made by putting other elements into a structure from the Materials Project or the Crystallography Open Database and relaxing it with the learned potential PET-OMat"}, "values": {"mean_charges_e": {"Hg": 0.4, "In": 1.13, "Se": -0.53}, "charges_of_unlike_sites_e": {"Se1": -0.47, "Se2": -0.6}, "mean_basin_volumes_Å3": {"Hg": 26.2, "In": 21.2, "Se": 31.8}}, "ground_state": {"method": "r²SCAN+rVV10", "program": "our DFT code", "energy_above_hull_meV_per_atom": 9, "magnetic_order": "none"}, "notes_on_the_results": {"notes": ["The remaining notes are on the crystal's structure and ground state.", "In r²SCAN+rVV10, a gap as narrow as this crystal's is often half the real one, or less."]}, "run_times": {"this_property": ["Our DFT code, r²SCAN+rVV10 single point with Bader charges (15 atoms, 5×5×5 k-mesh): 93 s on 4 vCPUs (Intel Xeon)."]}}